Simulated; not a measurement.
{"formula": "Zr3CuZn2", "space_group": "P4/mmm", "property": "Bader charges", "method": {"name": "r²SCAN, with Bader's analysis of the density", "program": "our DFT code", "known_error": "In our tests on over 100 crystals, our DFT code's and VASP's mean charges of an element differed by 0.01 e in the median, and by about 0.3 e at most, in perchlorates, where our DFT code's match a calculation with all the electrons."}, "notes": ["Sites are numbered by element in the order of the structure's list, and are given only where an element's atoms differ by 0.05 e or more.", "A Bader charge is not an oxidation state: in a salt it's usually smaller, and in an alloy it also counts how the atoms share the space.", "Our own script averages the atoms' charges, and gives any maximum of the density on a bond between two like atoms of a non-metal or metalloid to those atoms.", "Electrons between the atoms, as in an electride, count as an atom's unless the density has a maximum there."], "values": {"mean_charges_e": {"Zr": 1.14, "Cu": -1.21, "Zn": -1.1}, "charges_of_unlike_sites_e": {"Zr1": 1.09, "Zr2": 1.16}, "mean_basin_volumes_Å3": {"Zr": 16.6, "Cu": 18.9, "Zn": 19.7}}, "structure": {"cell": {"a": 3.278, "c": 10.045}, "sites": [["Zr", "1a", 0, 0, 0], ["Zr", "2g", 0, 0, 0.3381], ["Cu", "1d", 0.5, 0.5, 0.5], ["Zn", "2h", 0.5, 0.5, 0.1701]], "relaxed_in": "r²SCAN", "starting_structure": "a calculated one from the Alexandria database"}, "ground_state": {"method": "r²SCAN", "program": "our DFT code", "energy_above_hull_meV_per_atom": 33, "magnetic_order": "none"}, "run_times": {"this_property": ["Our DFT code, r²SCAN single point with Bader charges (6 atoms, 864 k-points): 12 s on 4 vCPUs (AMD EPYC)."]}}